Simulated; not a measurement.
{"material": "amorphous Mg₀.₇Hf₀.₃O₁.₃ on SiGe", "family": "amorphous insulators on silicon, germanium and other cubic channels", "design": {"channel": "SiGe", "host": "Mg", "guest": "Hf", "share": 0.3, "nitrogen": 0}, "what": "one cell of amorphous Mg₀.₇Hf₀.₃O₁.₃", "formula": "Hf15Mg35O65", "method": "Quenched from the melt with the learned potential PET-MAD, which also gave the vibrations, and relaxed with its cell in r²SCAN (our DFT code). The gap with vibrations is from one snapshot, so its difference from the gap at rest is noisy. A gap is at Γ. It passes over one filled level for every 20 anions, and up to as many empty ones that are spread over fewer than ten atoms. The optical permittivity is from r²SCAN in VASP.", "check_against_measurements": {"summary": "This method failed its check, against internal photoemission from one group on 12 channels and photoemission from seven groups on silicon. Between channels, a change in the insulator's conduction edge over the channel's valence edge was 0.68 eV off (root mean square), where 0.5 was allowed and predicting no change gives 0.70. A change of insulator was 0.69 eV off for electrons, against 0.64, and 0.87 for holes, against 0.92. Without silica, both were about twice as far off as predicting no change. Against internal photoemission, the conduction edges of insulators other than silica lay 0.5 eV too low on silicon, on average, and 0.5 eV too high on germanium. Barriers for holes were 0.7 eV too high on average, and Al₂O₃'s and HfO₂'s on silicon 0.9 to 2.3 eV too high. Nine of the alloy channels weren't compared, SiGe among them. The channel's gap, which the barrier for electrons subtracts, is unchecked, as are the density, the permittivity and the bonds.", "properties": {}}, "caveats": ["By our own rule, a cell is partly crystallised if its cations' strongest Bragg peak is over half a perfect crystal's. Glassy ones have 0.15 to 0.4 of it, and some lie between.", "The hybrid's gaps of these glasses can miss those of real films by about 2 eV either way. Silica's is 9.9 eV against a measured 8.9 (Afanas'ev and Stesmans, 2000)."], "quench_ps": 14.4, "partly_crystallised": false, "density_g_cm3": 5.468, "optical_permittivity_zz": 3.293, "gap_ev": {"r2scan": 4.04, "hse06": 5.025, "dielectric_dependent_pbe0": 6.263, "dielectric_dependent_pbe0_with_vibrations": 5.933}, "cations": {"Hf": {"anions_around": 6.2, "median_bond_angstrom": 2.107}, "Mg": {"anions_around": 4.857, "median_bond_angstrom": 2.033}}, "largest_force_left_ev_angstrom": 0.044, "structure_from_learned_potential": {"lattice_angstrom": [[11.151, 0.0, 0.0], [0.0, 11.151, 0.0], [0.0, 0.0, 11.151]], "sites_fractional": [["Hf", 0.8069, 0.2465, 0.1342], ["O", 0.7639, 0.6124, 0.0093], ["O", 0.0075, 0.5638, 0.2661], ["O", 0.4052, 0.0467, 0.7563], ["O", 0.5069, 0.5249, 0.2749], ["O", 0.6803, 0.3814, 0.1789], ["Hf", 0.9298, 0.6497, 0.104], ["Hf", 0.6373, 0.5499, 0.1318], ["O", 0.6179, 0.8879, 0.6609], ["Mg", 0.8316, 0.7962, 0.4636], ["O", 0.6986, 0.8798, 0.9132], ["O", 0.7795, 0.6103, 0.239], ["Mg", 0.3331, 0.6672, 0.4623], ["Mg", 0.1847, 0.7594, 0.6398], ["Mg", 0.6683, 0.0722, 0.3075], ["O", 0.6238, 0.1623, 0.1483], ["O", 0.5085, 0.0038, 0.3167], ["Mg", 0.705, 0.7887, 0.0614], ["Mg", 0.5512, 0.9595, 0.81], ["O", 0.5113, 0.302, 0.6261], ["Mg", 0.4452, 0.5833, 0.9049], ["Hf", 0.3374, 0.4108, 0.2889], ["O", 0.823, 0.7526, 0.7355], ["O", 0.3572, 0.8527, 0.1853], ["Hf", 0.5406, 0.4769, 0.6404], ["Mg", 0.1967, 0.5807, 0.1146], ["O", 0.8768, 0.8238, 0.0667], ["O", 0.8658, 0.1868, 0.6051], ["O", 0.0523, 0.1108, 0.4622], ["O", 0.2711, 0.5911, 0.2978], ["O", 0.3467, 0.6406, 0.0431], ["O", 0.9803, 0.2059, 0.8194], ["Mg", 0.6564, 0.025, 0.0394], ["O", 0.8353, 0.0811, 0.0193], ["Mg", 0.3385, 0.0592, 0.9146], ["Mg", 0.832, 0.5984, 0.6639], ["O", 0.488, 0.6098, 0.5361], ["O", 0.7052, 0.9265, 0.1851], ["O", 0.8595, 0.0074, 0.7605], ["Mg", 0.129, 0.7934, 0.9372], ["Hf", 0.2884, 0.3144, 0.0097], ["O", 0.1683, 0.1381, 0.6854], ["Mg", 0.9137, 0.2178, 0.4227], ["O", 0.1067, 0.4167, 0.6943], ["O", 0.4959, 0.75, 0.8667], ["O", 0.4471, 0.7677, 0.3707], ["Mg", 0.7361, 0.4723, 0.8888], ["Hf", 0.3483, 0.9322, 0.3736], ["O", 0.2074, 0.4235, 0.8943], ["O", 0.9432, 0.8381, 0.3235], ["Hf", 0.8914, 0.9533, 0.1976], ["Mg", 0.5829, 0.8449, 0.2821], ["Mg", 0.1006, 0.7145, 0.3019], ["Mg", 0.6511, 0.745, 0.7784], ["O", 0.3409, 0.0774, 0.4904], ["Hf", 0.0471, 0.5336, 0.8568], ["O", 0.7415, 0.3018, 0.959], ["O", 0.2086, 0.4055, 0.1539], ["Mg", 0.2513, 0.5249, 0.7123], ["Mg", 0.1212, 0.449, 0.5137], ["Hf", 0.0074, 0.0663, 0.6541], ["O", 0.2186, 0.3466, 0.4042], ["Mg", 0.6042, 0.3735, 0.3353], ["O", 0.954, 0.3931, 0.4971], ["O", 0.8731, 0.9536, 0.5318], ["O", 0.6518, 0.1172, 0.4792], ["O", 0.6684, 0.5561, 0.7367], ["O", 0.1051, 0.9127, 0.6165], ["O", 0.18, 0.8618, 0.3516], ["O", 0.8377, 0.1143, 0.275], ["O", 0.6913, 0.472, 0.4503], ["O", 0.8883, 0.635, 0.5025], ["O", 0.2623, 0.9034, 0.9698], ["O", 0.5617, 0.7263, 0.1368], ["O", 0.5655, 0.4797, 0.9816], ["Mg", 0.5666, 0.3029, 0.0353], ["Mg", 0.0326, 0.3931, 0.1793], ["O", 0.17, 0.6617, 0.797], ["Mg", 0.4968, 0.1995, 0.7654], ["Mg", 0.0445, 0.9345, 0.4432], ["Mg", 0.5214, 0.8033, 0.5411], ["O", 0.2794, 0.0767, 0.2596], ["O", 0.4136, 0.5027, 0.7554], ["Mg", 0.2107, 0.1672, 0.4078], ["Mg", 0.2817, 0.0055, 0.6387], ["O", 0.0221, 0.5065, 0.0349], ["O", 0.4923, 0.9853, 0.9858], ["O", 0.3385, 0.8374, 0.5589], ["O", 0.6654, 0.7815, 0.4268], ["O", 0.049, 0.0121, 0.1352], ["O", 0.1994, 0.1697, 0.955], ["O", 0.6502, 0.1139, 0.7707], ["O", 0.4308, 0.2477, 0.9204], ["Hf", 0.0234, 0.1074, 0.9812], ["Mg", 0.4866, 0.1792, 0.4999], ["O", 0.9817, 0.2575, 0.0783], ["O", 0.4118, 0.3109, 0.1442], ["Mg", 0.6029, 0.621, 0.4024], ["O", 0.1031, 0.7323, 0.12], ["Hf", 0.7323, 0.0345, 0.6156], ["O", 0.4606, 0.2841, 0.3621], ["Mg", 0.4435, 0.1492, 0.2285], ["Hf", 0.8758, 0.8573, 0.8656], ["Mg", 0.9378, 0.3395, 0.6683], ["Hf", 0.8648, 0.505, 0.3808], ["O", 0.8896, 0.3436, 0.2776], ["O", 0.205, 0.601, 0.5561], ["O", 0.8911, 0.4756, 0.7808], ["O", 0.9766, 0.6939, 0.9146], ["Hf", 0.4132, 0.8227, 0.0151], ["Mg", 0.4036, 0.6798, 0.2212], ["O", 0.0362, 0.9435, 0.8928], ["Mg", 0.2016, 0.9346, 0.1666], ["Mg", 0.148, 0.2706, 0.7894], ["Mg", 0.7995, 0.1675, 0.8489]]}, "structure_after_r2scan": {"lattice_angstrom": [[11.359, -0.052, 0.203], [-0.052, 11.008, 0.033], [0.203, 0.033, 11.097]], "sites_fractional": [["Hf", 0.8057, 0.2477, 0.1338], ["O", 0.7682, 0.6114, 0.0103], ["O", 0.0055, 0.5653, 0.2661], ["O", 0.4096, 0.0458, 0.7545], ["O", 0.5072, 0.5229, 0.2771], ["O", 0.6817, 0.3801, 0.1832], ["Hf", 0.9306, 0.6499, 0.1041], ["Hf", 0.6392, 0.548, 0.133], ["O", 0.6201, 0.8869, 0.6608], ["Mg", 0.8232, 0.7982, 0.4588], ["O", 0.7012, 0.8796, 0.9159], ["O", 0.7791, 0.6099, 0.2399], ["Mg", 0.3349, 0.6614, 0.4626], ["Mg", 0.1823, 0.7589, 0.6373], ["Mg", 0.6649, 0.0709, 0.3084], ["O", 0.6234, 0.1607, 0.1469], ["O", 0.5051, 0.0039, 0.3186], ["Mg", 0.7085, 0.7872, 0.0644], ["Mg", 0.551, 0.9571, 0.8118], ["O", 0.5123, 0.3018, 0.6212], ["Mg", 0.4543, 0.5826, 0.9043], ["Hf", 0.3373, 0.4071, 0.2864], ["O", 0.825, 0.752, 0.7377], ["O", 0.3532, 0.8494, 0.1858], ["Hf", 0.5458, 0.4775, 0.6381], ["Mg", 0.199, 0.5832, 0.1196], ["O", 0.8774, 0.8244, 0.0661], ["O", 0.8649, 0.1888, 0.6096], ["O", 0.0507, 0.1133, 0.4652], ["O", 0.2738, 0.5864, 0.2977], ["O", 0.351, 0.6362, 0.0438], ["O", 0.9832, 0.207, 0.8181], ["Mg", 0.6565, 0.0229, 0.0378], ["O", 0.8387, 0.0789, 0.0209], ["Mg", 0.3424, 0.0634, 0.9159], ["Mg", 0.8341, 0.5983, 0.6637], ["O", 0.4865, 0.61, 0.5379], ["O", 0.7054, 0.9264, 0.1862], ["O", 0.8588, 0.0074, 0.7602], ["Mg", 0.1277, 0.7985, 0.9347], ["Hf", 0.2906, 0.3185, 0.0056], ["O", 0.1698, 0.1323, 0.6883], ["Mg", 0.9129, 0.2186, 0.4254], ["O", 0.1073, 0.4159, 0.6943], ["O", 0.4995, 0.7534, 0.8654], ["O", 0.4445, 0.7666, 0.3702], ["Mg", 0.7402, 0.474, 0.8883], ["Hf", 0.3437, 0.9297, 0.373], ["O", 0.209, 0.4247, 0.8901], ["O", 0.9407, 0.8389, 0.319], ["Hf", 0.8888, 0.9562, 0.1949], ["Mg", 0.5795, 0.845, 0.2814], ["Mg", 0.0895, 0.7208, 0.3017], ["Mg", 0.6554, 0.7467, 0.7779], ["O", 0.3364, 0.0768, 0.4896], ["Hf", 0.048, 0.534, 0.856], ["O", 0.7442, 0.3014, 0.9586], ["O", 0.2079, 0.4026, 0.1533], ["Mg", 0.2566, 0.5244, 0.7161], ["Mg", 0.1215, 0.4498, 0.5137], ["Hf", 0.0099, 0.0647, 0.6567], ["O", 0.2194, 0.3447, 0.4064], ["Mg", 0.6009, 0.3719, 0.3411], ["O", 0.9543, 0.3974, 0.4982], ["O", 0.8683, 0.9549, 0.5268], ["O", 0.649, 0.1163, 0.4813], ["O", 0.6703, 0.5545, 0.7356], ["O", 0.0938, 0.9067, 0.6149], ["O", 0.1748, 0.8629, 0.3541], ["O", 0.8334, 0.1149, 0.276], ["O", 0.6866, 0.4725, 0.4543], ["O", 0.8842, 0.6391, 0.4996], ["O", 0.2631, 0.9046, 0.969], ["O", 0.5625, 0.7251, 0.1369], ["O", 0.5711, 0.4799, 0.9826], ["Mg", 0.5673, 0.3007, 0.0334], ["Mg", 0.0327, 0.3918, 0.1787], ["O", 0.1718, 0.6642, 0.7971], ["Mg", 0.5022, 0.199, 0.763], ["Mg", 0.0365, 0.9349, 0.4431], ["Mg", 0.5179, 0.8057, 0.5439], ["O", 0.28, 0.0761, 0.2581], ["O", 0.4176, 0.5021, 0.7563], ["Mg", 0.21, 0.1653, 0.4092], ["Mg", 0.286, 0.0055, 0.6427], ["O", 0.0224, 0.5058, 0.0348], ["O", 0.492, 0.9866, 0.988], ["O", 0.3349, 0.8382, 0.5612], ["O", 0.6604, 0.7843, 0.4248], ["O", 0.0488, 0.0126, 0.1339], ["O", 0.2002, 0.1727, 0.9555], ["O", 0.6524, 0.1143, 0.7757], ["O", 0.4324, 0.2468, 0.9183], ["Hf", 0.0251, 0.1099, 0.9798], ["Mg", 0.4829, 0.1747, 0.498], ["O", 0.9786, 0.2593, 0.0767], ["O", 0.4106, 0.3107, 0.1398], ["Mg", 0.601, 0.6218, 0.4008], ["O", 0.1037, 0.7348, 0.1187], ["Hf", 0.7339, 0.038, 0.6159], ["O", 0.4579, 0.2809, 0.3598], ["Mg", 0.4444, 0.1481, 0.2258], ["Hf", 0.8769, 0.8573, 0.8656], ["Mg", 0.9414, 0.3406, 0.6717], ["Hf", 0.8618, 0.505, 0.3817], ["O", 0.8872, 0.3442, 0.2793], ["O", 0.2066, 0.599, 0.5582], ["O", 0.8943, 0.4791, 0.7814], ["O", 0.9786, 0.6956, 0.9137], ["Hf", 0.4095, 0.8226, 0.0145], ["Mg", 0.4063, 0.6762, 0.2208], ["O", 0.0365, 0.9475, 0.8855], ["Mg", 0.1994, 0.9349, 0.1665], ["Mg", 0.1513, 0.2705, 0.7879], ["Mg", 0.8029, 0.1663, 0.8484]]}, "run_times": ["r²SCAN and HSE06 on the channel's crystal in our DFT code (8 atoms): 40 s on 16 vCPUs (AMD EPYC).", "melt, quench and vibrations of the glass with PET-MAD, 6 runs (115 atoms): 2,476 to 5,601 s each on 4 vCPUs (AMD EPYC).", "r²SCAN relaxation of the glass in our DFT code, 6 runs (115 atoms): 113 to 581 s each on 16 vCPUs (AMD EPYC, Intel Xeon).", "levels of the glass in our DFT code, once with HSE06 and twice with dielectric-dependent PBE0, 6 runs (115 atoms): 352 to 670 s each on 16 vCPUs (AMD EPYC, Intel Xeon).", "melt and quench of the insulator on the channel with PET-MAD, 10 runs (242 atoms): 709 to 1,594 s each on 16 vCPUs (AMD EPYC, Intel Xeon).", "r²SCAN relaxation of the stack in our DFT code, 10 runs (242 atoms): 151 to 756 s each on 16 vCPUs (AMD EPYC, Intel Xeon)."]}